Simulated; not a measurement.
{"formula": "LaMgH5", "space_group": "Cmcm", "property": "spin–orbit splittings at the band edges", "method": {"name": "r²SCAN with spin–orbit coupling", "program": "dft", "known_error": "In our tests on 11 semiconductors with no atom heavier than tellurium, r²SCAN's split-off energies were typically 5% under the measured ones (in Carrier and Wei, arXiv:cond-mat/0403409), while its gaps are usually too narrow, and its spin splittings have had only one test against measurement (Sakano et al., arXiv:1205.3005)."}, "notes": ["The bands, and so the gap, were made self-consistent with spin–orbit coupling, with no atom moved.", "The crystal has an inversion, which with time reversal keeps every level twofold, so no band's spins are split.", "Coordinates of k are in the reciprocal axes of the conventional cell.", "The remaining notes are on the crystal's structure and ground state.", "The gap in r²SCAN is typically 20 to 30% too narrow, by our tests."], "structure": {"cell": {"a": 4.414, "b": 12.598, "c": 4.969}, "sites": [["La", "4c", 0, 0.146, 0.25], ["Mg", "4c", 0, 0.4239, 0.25], ["H", "4c", 0, 0.8541, 0.25], ["H", "8e", 0.2366, 0, 0], ["H", "8f", 0, 0.3165, 0.5164]], "relaxed_in": "r²SCAN", "starting_structure": "a calculated one from the Alexandria database"}, "values": {"r²SCAN_gap_without_the_coupling_eV": 2.11, "r²SCAN_gap_with_the_coupling_eV": 2.11, "valence_top_at": "near k = (0.15, 1, 0)", "conduction_bottom_at": "near k = (0.26, 0, 0)", "valence_spin_splitting_meV": 0, "valence_spin_splitting_coefficient_α_eV_Å": 0, "conduction_spin_splitting_meV": 0, "conduction_spin_splitting_coefficient_α_eV_Å": 0}, "ground_state": {"method": "r²SCAN", "program": "dft", "energy_above_hull_meV_per_atom": 19, "magnetic_order": "none"}, "notes_on_the_results": {"notes": ["Without the coupling, neither edge is a threefold level that lies clear of the other bands, so no split-off energy is given."]}, "run_times": {"this_property": ["r²SCAN+SOC single point with band energies (14 atoms, 72 k-points, with a search for the band edges over many further k-points): 5 s on 16 vCPUs (AMD EPYC)."]}}